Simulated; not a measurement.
{"formula": "Cs4Mg3F10", "space_group": "Cmce", "property": "band gap", "method": {"name": "HSE06, without phonons or spin–orbit coupling, but for the values that name the coupling", "program": "dft"}, "notes": ["Coordinates of k are in the reciprocal axes of the conventional cell."], "values": {"band_gap_eV": 8.54, "gap_type": "indirect", "valence_top_at": "zone-boundary point k = (0, 1, 0)", "conduction_bottom_at": "Γ", "least_direct_gap_eV": 8.57, "least_direct_gap_at": "Γ", "band_gap_with_spin_orbit_eV": 8.53}, "structure": {"cell": {"a": 6.127, "b": 14.559, "c": 13.628}, "sites": [["Cs", "8f", 0, 0.0509, 0.3612], ["Cs", "8f", 0, 0.246, 0.1071], ["Mg", "4a", 0, 0, 0], ["Mg", "8f", 0, 0.1166, 0.8427], ["F", "8e", 0.25, 0.3902, 0.25], ["F", "8f", 0, 0.0257, 0.1428], ["F", "8f", 0, 0.2478, 0.8518], ["F", "16g", 0.2101, 0.0962, 0.96]], "relaxed_in": "r²SCAN", "starting_structure": "a measured one from the Crystallography Open Database"}, "ground_state": {"method": "r²SCAN", "program": "dft", "energy_above_hull_meV_per_atom": 0, "band_gap_eV": 7.36, "magnetic_order": "none"}, "notes_on_the_results": {"notes": ["The gap with spin–orbit coupling is HSE06's, less the 0.01 eV that the coupling takes from the gap in r²SCAN on this structure."], "on_the_method": {"known_error": "In our tests on 19 halides to which it gave over 6 eV, HSE06 was 2 eV narrower than the measured gap on average."}}, "run_times": {"this_property": ["HSE06 single point with band energies (34 atoms, 12 k-points, bands at 4 k-points): 47 s on 16 vCPUs (AMD EPYC).", "r²SCAN+SOC single point with band energies (34 atoms, 16 k-points, with a search for the band edges over many further k-points): 29 s on 16 vCPUs (AMD EPYC).", "Together these used 20 vCPU-minutes.", "Of these, the runs added for a study of the band edges with spin–orbit coupling (methods run: r²SCAN+SOC) used 7.7 vCPU-minutes.", "A calculation may also rest on runs that weren't added for it."]}}